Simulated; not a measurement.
{"formula": "InSeF", "space_group": "C2/m", "property": "relaxed structure and formation energy", "method": {"name": "r²SCAN+rVV10", "program": "dft", "known_error": "On layered crystals in our tests, it missed measured formation enthalpies by 0.08 eV per atom and volumes by 1.9% on average; but in 131 F-rich crystals, r²SCAN+rVV10, mostly without a U, made every volume smaller than the measured one, by 6% on average. Its competing phases and elements may have used one too. Put on one zero, their energies agreed within 0.13 meV per atom in nine of ten, but about one magnetic run in fifty ended in another state."}, "notes": ["A learned potential took the relaxation's first steps, and DFT finished it. No distortion of lower symmetry was looked for, except any that an order of spins or orbitals brings, so the crystal may be unstable against one.", "The hull is built from a list of measured and predicted phases of these elements, in the same method. Most of those were relaxed by a learned potential and then loosely by DFT, which in a few left the potential's cell as it was.", "The formation energy is relative to fcc In, trigonal Se and F₂ molecules.", "The gap in r²SCAN+rVV10 is typically 20 to 30% too narrow, by our tests."], "structure": {"cell": {"a": 12.078, "b": 3.847, "c": 5.948, "beta": 113.59}, "sites": [["In", "4i", 0.227, 0, 0.2445], ["Se", "4i", 0.4064, 0, 0.6829], ["F", "4i", 0.1838, 0, 0.8629]], "relaxed_in": "r²SCAN+rVV10", "before_relaxation": {"source": "a calculated one from the Alexandria database", "space_group": "P-1", "cell": {"a": 3.948, "b": 5.959, "c": 6.92, "alpha": 111.28, "beta": 99.91, "gamma": 90.66}, "sites": [["In", "2i", 0.2295, 0.247, 0.4519], ["Se", "2i", 0.3391, 0.6703, 0.7787], ["F", "2i", 0.2093, 0.8664, 0.38]]}}, "values": {"formation_energy_eV_per_atom": -1.599, "energy_above_hull_meV_per_atom": 38, "cohesive_energy_eV_per_atom": 3.68, "band_gap_eV": 1.36, "gap_is_direct": false, "least_direct_gap_eV": 1.72, "density_g_per_cm3": 5.58, "volume_Å3_per_atom": 21.1, "magnetic_order": "none", "dimensions_of_bonding": 2, "is_polar": false, "nearest_neighbours_Å": {"In–F": 2.12, "In–Se": 2.64}, "neighbours": {"In": "3 F (1 at 2.12 and 2 at 2.41 Å) and 3 Se (1 at 2.64 and 2 at 2.65 Å)", "Se": "3 In (1 at 2.64 and 2 at 2.65 Å)", "F": "3 In (1 at 2.12 and 2 at 2.41 Å)"}, "shortest_distances_of_other_pairs_Å": {"In–In": 3.45}, "lowest_mixture_of_other_formulas": [{"formula": "In2Se3", "space_group": "I4_1/amd", "share_of_atoms": 0.556, "formation_energy_eV_per_atom": -0.674, "structure_is_by_analogy": true}, {"formula": "InF3", "space_group": "Pnma", "share_of_atoms": 0.444, "formation_energy_eV_per_atom": -2.841, "structure_is_by_analogy": true}], "energy_above_that_mixture_meV_per_atom": 38}, "notes_on_the_results": {"notes": ["The crystal's relaxation began in space group P-1 with 6 atoms in the primitive cell, and ended within 0.03 Å of the higher symmetry of space group C2/m.", "Through its 3 Se and 3 F, In shares edges with 6 In.", "The strongest bonds, judged by their lengths, form layers, and the shortest contact between those is Se–Se at 3.54 Å.", "The InF₃ in the mixture lies 9 meV per atom below a measured form, which is in space group R-3c (COD 1535574).", "No other structure of this formula was found to lie lower.", "No moments survive from a start with parallel spins.", "The band gap is indirect, from the zone-boundary point k = (1, 0, 0) to Γ. The least direct gap lies at Γ. Here k is in the reciprocal axes of the conventional cell."]}, "run_times": {"relaxation_and_ground_state": ["The learned potential PET-MAD, first guess at the structure, which DFT may not use (6 atoms): 10 s on 4 vCPUs (AMD EPYC).", "r²SCAN+rVV10 single point (6 atoms, 80 k-points, spin-polarised): 11 s on 4 vCPUs (Intel Xeon 6975P-C).", "r²SCAN+rVV10 relaxation, 2 runs (6 atoms, 80 k-points): 7 s (2 steps) and 1.8 min (12 steps) on 4 vCPUs (AMD EPYC).", "r²SCAN+rVV10 relaxation (6 atoms, 360 k-points, 4 steps): 11 s on 16 vCPUs (AMD EPYC).", "r²SCAN+rVV10 single point with band energies, 4 runs (6 atoms, 80 k-points): from 5 s (bands at 15 k-points) to 21 s (bands at 250 k-points) on 4 vCPUs, summing to 42 s.", "Together these used 15 vCPU-minutes."]}}